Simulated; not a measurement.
{"property": "XPS core-level shifts at a defect", "host": "hafnon, HfSiO₄", "formula": "HfSiO4", "space_group": "I4_1/amd", "defect": "F on a site of O next to Ti on a site of Hf", "symbol": "F_O–Ti_Hf(+1)", "charge": 1, "series": ["Core-level shifts of F in hafnon, HfSiO₄", "Core-level shifts of Ti in hafnon, HfSiO₄", "Core-level shifts of the host's atoms around a guest on a site of O next to Ti on a site of Hf in hafnon, HfSiO₄"], "method": "Every value is calculated by DFT, and not measured, in the plane-wave PAW program VASP 6.6.1. The cell has 180 sites, on a lattice from r²SCAN in our DFT code, with one mean-value k-point, a cutoff of 410 eV and the PAW files F, Hf_sv_GW, O, Si_GW and Ti_sv. The start is the lowest state of this charge in an earlier search of many sites, shapes and spins, in r²SCAN and HSE06. Its relaxation is in the meta-GGA r²SCAN, as a closed shell. That state's bonds, charges and core levels are used to choose at most three atoms, within 5.5 Å of the defect. On that structure, r²SCAN, the screened hybrid HSE06 and the GGA PBEsol give each one's binding energy as the difference of two total energies (ΔSCF), without and with a whole core hole. Its electron leaves the cell, the valence electrons relax, and the atoms and the other core electrons are held. The hole has no spin, and there is no spin–orbit coupling. Such an energy holds a constant of the PAW file, so only its shift is given, from a reference in the same supercell. Our own code aligns each cell with the perfect one by its far atoms' core levels, and takes out the potential of a charged defect's images, as Kumagai and Oba's point charges (Phys. Rev. B 89, 195205) in the crystal's calculated static permittivity. Bader charges are from critic2, with the smooth valence density summed in the whole density's basins, so they can differ from all-electron ones. The warm-ups start from neutral atoms' density, which in a charged cell draws a harmless warning from VASP's mixer (BRMIX).", "definitions": "A positive shift is to a higher binding energy. It's that between two peaks of one sample, with one Fermi level, in the limit of few defects. A defect that moves the Fermi level also moves all the peaks together, which isn't counted. A charged defect's own potential is counted, with no screening by free carriers or by a nearby defect of the other sign. The initial-state part is from the Kohn–Sham core level in the ground state, and the screening part is the rest, which is negative where the electrons screen the hole better than at the reference. The final state is the one that an SCF with a closed shell reached, and there are no satellites, widths or intensities. Few atoms lie beside a dilute defect, so a shift doesn't show that its peak could be seen. A small v is a vacancy.", "lab_check": "This method missed its lab check, whose mark was a mean miss of 25%. On 36 shifts of a host's atom with one or two known bonds changed, r²SCAN's mean miss was 0.63 eV, or 56% of the measured shifts' mean size (59% in HSE06 and 52% in PBEsol). Of the 34 that were measured at 0.3 eV or more, it gave 33 the right sign and 1 almost no shift, but it gave the smaller shift of Si–H in silicon the wrong sign. All are lines of O, C, Si, Ge or As, so no metal's line was checked, and none was measured at a lone defect in a bulk crystal. They are of the same bond at a surface, at an interface or in a film, where its strain, screening and charge differ. Our shift was too large in 13 of the 14 where our defect was charged (mostly O–H), and too small in 15 of the 22 where it was neutral. On 6 shifts between two forms of a guest, mostly in heavily doped or implanted samples, r²SCAN's mean miss was 2.55 eV (89%), with every sign right. Most of that miss is from two shifts in SiO₂ between forms of opposite charge, which it made about 2.5 times too large.", "known_error": "In our tests in r²SCAN, a cell about twice as large moved 35 shifts at 16 charged defects by a mean 0.02 eV (1.5% of their mean size) and at most 0.08, and 12 shifts at 6 neutral ones by a mean 0.04 eV (6%) and at most 0.15, at a deep defect in silicon. A cutoff of 600 eV with harder PAW files for the light elements moved 20 shifts by a mean 0.01 eV (0.7%). Like atoms' core levels in the perfect cells differ by up to 0.04 eV, and mostly by under 0.01, so a shift of under 0.1 eV means little. Searching 61 defects again, with three times the random moves, found a lower state at 7 of their 183 stable charges (4%).", "notes": ["In our tests on a few gas molecules, this PAW file for Hf, with its frozen core, made Hf 4f shifts from the HfO₂ molecule's line about 0.3 eV (19%) larger than all-electron ΔSCF's in PySCF."], "lines": [{"line": "F 1s", "atom": "F1", "which": "the defect's own F", "neighbours_in_r²SCAN": "1 Si at 1.66 Å and 1 Hf at 2.22 Å", "Bader_charge_in_r²SCAN_e": -0.86, "against": "the line of F_O(+1) in the same crystal", "shift_eV": {"r²SCAN": -0.26, "HSE06": -0.24, "PBEsol": -0.26}, "agreement_between_methods": "The three methods agree on the sign. They span 0.02 eV, or 8% of their mean size.", "parts_in_r²SCAN_eV": {"initial_state": -0.32, "screening": 0.06}, "alignment_and_images_included_in_r²SCAN_eV": -0.05, "reference_sites_in_r²SCAN": [{"neighbours": "1 Si at 1.68 Å and 2 Hf at 2.28 to 2.52 Å", "Bader_charge_e": -0.86}]}, {"line": "Ti 2p", "atom": "Ti2", "which": "the defect's own Ti", "neighbours_in_r²SCAN": "7 O at 1.94 to 2.27 Å", "Bader_charge_in_r²SCAN_e": 2.4, "against": "the line of Ti_Hf(0) in the same crystal", "note": "With the hole the lowest empty level lies only 0.14 eV in PBEsol above the highest filled one, at this k-point. So some charge may have fallen towards that hole, or another final state may lie close by, and this shift is less sure.", "shift_eV": {"r²SCAN": 0.44, "HSE06": 0.48, "PBEsol": 0.41}, "agreement_between_methods": "The three methods agree on the sign. They span 0.07 eV, or 16% of their mean size.", "parts_in_r²SCAN_eV": {"initial_state": 0.36, "screening": 0.08}, "alignment_and_images_included_in_r²SCAN_eV": 0.27, "reference_sites_in_r²SCAN": [{"neighbours": "8 O at 2.04 to 2.23 Å", "Bader_charge_e": 2.4}]}, {"line": "Hf 4f", "atom": "Hf10", "which": "the Hf whose bonds the defect changes most, or one of several such, which is on or near a site of its own, 2.2 Å from the nearest part of the defect", "neighbours_in_r²SCAN": "7 O at 2.04 to 2.33 Å and 1 F at 2.22 Å", "Bader_charge_in_r²SCAN_e": 2.74, "against": "the line of Hf in the perfect crystal", "shift_eV": {"r²SCAN": 0.54, "HSE06": 0.56, "PBEsol": 0.53}, "agreement_between_methods": "The three methods agree on the sign. They span 0.03 eV, or 6% of their mean size.", "parts_in_r²SCAN_eV": {"initial_state": 0.55, "screening": -0.01}, "alignment_and_images_included_in_r²SCAN_eV": 0.22, "reference_sites_in_r²SCAN": [{"neighbours": "8 O at 2.12 to 2.26 Å", "Bader_charge_e": 2.74}]}], "structure_in_r²SCAN": {"shape": "One F lies on a 3-fold site of O, with 1 Si at 1.66 Å and 1 Hf at 2.22 Å. One Ti lies on an 8-fold site of Hf, with 7 O at 1.94 to 2.27 Å. Those two atoms are 2.69 Å apart.", "largest_force_eV_per_Å": 0.04, "triplet_above_the_closed_shell_at_this_structure_and_k_point_eV": 3.49, "nearest_and_most_shifted_atoms": {"columns": "atom, x, y and z (Å from the defect's middle), Bader charge (e), and initial-state shift (eV; F 1s, Hf 4f, O 1s, Si 2p and Ti 2p) from its own site in the perfect crystal, or for one of the defect's own atoms from its reference", "rows": ["F1 -0.001 0.686 -1.157 -0.86 -0.32", "Ti2 0.001 -0.686 1.157 +2.40 +0.36", "Si3 -0.001 -0.702 -2.064 +3.19 +1.06", "O4 0.002 -2.608 1.438 -1.41 +0.73", "O5 1.947 -0.565 0.567 -1.44 +0.52", "O6 -1.946 -0.566 0.566 -1.44 +0.52", "O7 0.002 1.390 1.320 -1.45 +0.48", "O8 -1.189 -0.609 2.879 -1.42 +0.64", "O9 1.191 -0.606 2.880 -1.42 +0.64", "Hf10 0.001 2.815 -0.522 +2.74 +0.55", "O11 0.000 -1.736 -0.851 -1.47 +0.64", "O12 1.220 -0.627 -3.093 -1.48 +0.48", "O13 -1.221 -0.626 -3.093 -1.49 +0.48", "O14 -1.207 2.730 -2.412 -1.48 +0.31", "O15 1.210 2.730 -2.411 -1.48 +0.31", "Si16 0.001 -0.598 3.992 +3.19 +0.36", "O17 0.002 4.814 -0.913 -1.46 +0.54"]}, "references": {"F_O(+1)": "One F lies on a 3-fold site of O, with 1 Si at 1.68 Å and 2 Hf at 2.28 to 2.52 Å.", "Ti_Hf(0)": "One Ti lies on an 8-fold site of Hf, with 8 O at 2.04 to 2.23 Å."}, "primitive_cell_Å": ["3.2906 3.2906 2.9854", "-3.2906 -3.2906 2.9854", "3.2906 -3.2906 -2.9854"], "supercell_matrix": [[3, 1, 1], [-1, 0, 2], [-2, -3, -2]], "nearest_image_Å": 13.7}, "run_times": ["r²SCAN relaxation in VASP, with core levels and a triplet's single point, 3 runs (180 atoms): 1,825 to 2,757 s each on 16 vCPUs (AMD EPYC, Intel Xeon).", "r²SCAN relaxation of the perfect cell in VASP, with core levels (180 atoms): 632 s on 16 vCPUs (AMD EPYC).", "r²SCAN single point in VASP, and its Bader charges in critic2, 4 runs (180 atoms): 324 to 455 s each on 16 vCPUs (AMD EPYC, Intel Xeon).", "r²SCAN single points without a core hole and with each, in VASP, from a semilocal warm-up, 5 runs (180 atoms): 662 to 1,511 s each on 16 vCPUs (AMD EPYC).", "HSE06 single point without a core hole, in VASP, from a semilocal warm-up, 4 runs (180 atoms): 1,974 to 2,858 s each on 16 vCPUs (AMD EPYC, Intel Xeon).", "HSE06 single point with a core hole, in VASP, from a semilocal warm-up, 7 runs (180 atoms): 1,998 to 17,722 s each on 16 vCPUs (AMD EPYC, Intel Xeon).", "PBEsol single points without a core hole and with each, in VASP, from a semilocal warm-up, 5 runs (180 atoms): 298 to 1,546 s each on 16 vCPUs (AMD EPYC, Intel Xeon).", "PBEsol single point without a core hole, in VASP, from a semilocal warm-up (180 atoms): 259 s on 16 vCPUs (AMD EPYC)."]}